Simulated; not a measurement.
{"formula": "Ta2Pt3S8", "space_group": "Pbam", "property": "surface energy and band edges", "of": {"face": "(1 0 0)", "termination": "S, with Pt at 0.76 Å, S at 2.05 Å, S at 2.22 Å, Ta at 2.45 Å and S at 4.22 Å beneath it as cut"}, "method": {"name": "r²SCAN on a slab, with HSE06 for the band edges that are marked so", "program": "dft", "known_error": "In our tests on ten faces, ionisation energies were on average 0.4 eV off in HSE06 and 0.8 in r²SCAN, and up to 1.1 and 1.7 too low (MgO), and seven faces' affinities 0.3 and 0.4 eV off on average, and up to 0.9 and 1.2; the surface energy is untested."}, "notes": ["The band edges are the crystal's own, and leave out the face's states in the gap.", "The cut isn't flat, but goes round some atoms.", "The cut breaks 3.9 Pt–S (2.52 Å) bonds per nm², for the two new faces together.", "The slab is bare and stoichiometric. A learned potential (PET-OMat) chose its cut and starting positions, from which r²SCAN relaxed it, with its middle held. A reconstruction may have been missed.", "The values leave out spin–orbit coupling."], "caution": "Some of these results are doubtful; see the notes after them.", "structure": {"cell": {"a": 10.618, "b": 14.634, "c": 3.46}, "sites": [["Pt", "2a", 0, 0, 0], ["Pt", "4g", 0.1416, 0.2751, 0], ["Ta", "4h", 0.199, 0.8761, 0.5], ["S", "4g", 0.0321, 0.8427, 0], ["S", "4g", 0.2204, 0.9982, 0], ["S", "4h", 0.0703, 0.372, 0.5], ["S", "4h", 0.2362, 0.7107, 0.5]], "relaxed_in": "r²SCAN", "starting_structure": "a calculated one from the Materials Project", "slab": {"atoms": 52, "thickness_A": 21.2, "surface_cell": {"a": 3.46, "b": 14.63, "gamma": 90.0}}}, "values": {"surface_energy_J_per_m2": 0.22, "ionisation_energy_eV": 5.58, "electron_affinity_eV": 4.69, "ionisation_energy_hse06_eV": 5.85, "electron_affinity_hse06_eV": 4.6, "gap_at_face_eV": 0.72, "empty_surface_states_below_conduction_bottom_eV": 0.17, "tensile_surface_stress_averaged_over_directions_N_per_m": -0.2, "outer_atoms_move_out_from_slab_middle_A": {"S": 0.01}}, "ground_state": {"method": "r²SCAN", "program": "dft", "energy_above_hull_meV_per_atom": 0, "magnetic_order": "none"}, "notes_on_the_results": {"notes": ["Those differ slightly, which adds to the error of any difference between the runs, and can by itself fail a check.", "The remaining notes are on the crystal's structure and ground state.", "At its size, the gap in r²SCAN is typically 20 to 40% too narrow, by our tests, and can be under half the real one."]}, "run_times": {"this_property": ["The learned potential PET-OMat, first guess at the structure, which DFT may not use (26 atoms): 10 s on 4 vCPUs (AMD EPYC).", "The learned potential PET-OMat, screening and relaxations of candidate slabs, 4 runs: from 79 s (at most 128 atoms, 1 face) to 11 min (at most 128 atoms, 12 faces) on 16 vCPUs, summing to 20 min.", "r²SCAN relaxation in a fixed cell, 6 runs (cell with vacuum): from 34 s (26 atoms, 21 k-points, 7 steps) to 79 s (52 atoms, 21 k-points, 6 steps) on 16 vCPUs, summing to 5.2 min.", "r²SCAN single point, 9 runs: from 11 s (26 atoms, 72 k-points) to 94 s (78 atoms, 18 k-points, cell with vacuum) on 16 vCPUs, summing to 4.8 min.", "r²SCAN single point, 3 runs (26 atoms, cell with vacuum): from 37 s (10 k-points) to 74 s (18 k-points) on 4 vCPUs (Intel Xeon), summing to 2.6 min.", "r²SCAN single point with band energies, 3 runs (cell with vacuum): from 51 s (52 atoms, 18 k-points, bands at 23 k-points) to 64 s (78 atoms, 18 k-points, bands at 16 k-points) on 16 vCPUs (AMD EPYC), summing to 2.9 min.", "r²SCAN single point with band energies, 2 runs (26 atoms, bands at 1 k-point): 28 s (32 k-points) and 28 s (42 k-points) on 4 vCPUs (Intel Xeon).", "HSE06 single point with band energies (26 atoms, 32 k-points, bands at 1 k-point): 51 s on 32 vCPUs (AMD EPYC).", "HSE06 single point (26 atoms, 32 k-points): 2.6 min on 32 vCPUs (AMD EPYC).", "HSE06 single point, 3 runs (cell with vacuum): from 91 s (26 atoms, 10 k-points) to 3.0 min (52 atoms, 5 k-points) on 16 vCPUs, summing to 6.2 min.", "Together these used 12 vCPU-hours.", "These runs were for 3 cuts of its faces together."]}}